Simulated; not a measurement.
{"formula": "Na2FePdO4", "space_group": "P2/m", "property": "band gap", "method": {"name": "HSE06, without phonons or spin–orbit coupling", "program": "dft", "known_error": "In our tests on 44 magnetic insulators of 3d metals, HSE06 missed the measured gap, mostly an edge of absorption, by 0.7 eV on average, and was usually too wide."}, "notes": ["Whether the gap is direct is judged in the zone of the magnetic cell, which is twice as large as the crystal's primitive cell and folds its bands.", "The remaining notes are on the crystal's structure and ground state.", "r²SCAN+U can choose the wrong magnetic order, or give one to a crystal that really has none."], "caution": "Some of these results are doubtful; see the notes after them.", "structure": {"cell": {"a": 5.283, "b": 3.141, "c": 5.536, "beta": 107.13}, "sites": [["Na", "1a", 0, 0, 0], ["Na", "1e", 0.5, 0.5, 0], ["Fe", "1f", 0, 0.5, 0.5], ["Pd", "1g", 0.5, 0, 0.5], ["O", "2m", 0.2349, 0, 0.7013], ["O", "2n", 0.2459, 0.5, 0.2883]], "relaxed_in": "r²SCAN+U (U = 2.5 eV on Fe)", "starting_structure": "a calculated one from the Alexandria database"}, "values": {"band_gap_eV": 1.1, "gap_type": "direct", "least_direct_gap_eV": 1.1, "sizes_of_the_largest_moments_within_atomic_spheres_μB": {"Fe": 4.01, "Pd": 0.57, "O": 0.2}}, "ground_state": {"method": "r²SCAN+U", "program": "dft", "energy_above_hull_meV_per_atom": 66, "band_gap_eV": 0.0, "magnetic_order": "antiferromagnetic", "kind_of_order_is_decided_in_this_method": false}, "notes_on_the_results": {"notes": ["HSE06 can hold up moments and open a false gap in a compound of a 4d or 5d metal that is really a metal, as many ruthenates and molybdates are.", "The structure was relaxed as a metal's, since r²SCAN+U leaves it no gap.", "The remaining notes are on the crystal's structure and ground state.", "The magnetic order is undecided, since the lowest states are too close to rank with confidence.", "The crystal comes out as a metal with its U, which suits insulators: a U favours moments, and an order of charges or orbitals that would open a gap can be missed."]}, "run_times": {"this_property": ["HSE06 single point with band energies, 2 runs (16 atoms, 135 k-points, spin-polarised): 39 s (bands at 6 k-points) and 40 s (bands at 7 k-points) on 16 vCPUs (AMD EPYC)."]}}